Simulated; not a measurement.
{"formula": "SrCuAu4In2", "space_group": "R-3m", "property": "relaxed structure and formation energy", "method": {"name": "r²SCAN", "program": "dft", "known_error": "On alloys and other crystals with few anions or none in our tests, it missed measured formation enthalpies by 0.05 eV per atom and volumes by 1.5% on average. Its competing phases and elements may have used any of our builds. Put on one zero, their energies agreed within 0.13 meV per atom in nine of ten, but about one magnetic run in fifty ended in another state."}, "notes": ["A learned potential took the relaxation's first steps, and DFT finished it. No distortion of lower symmetry was looked for, except any that an order of spins or orbitals brings, so the crystal may be unstable against one.", "The values with spin–orbit coupling rest on a further run, with no atom moved. All the others leave it out.", "The hull is built from a list of measured and predicted phases of these elements, in the same method. Most of those were relaxed by a learned potential and then loosely by DFT, which in a few left the potential's cell as it was.", "In our tests the cohesive energies of 22 transition metals missed by 0.4 eV per atom on average, and a compound carries its elements' errors in proportion.", "The states at the Fermi level are averaged over about 0.1 eV.", "A label such as Au1 counts that element's sites, in the structure's order.", "The formation energy is relative to fcc Sr (ferromagnetic in r²SCAN, unlike the real metal; the moments lower that metal by about 8 meV per Sr atom), fcc Cu, fcc Au and tetragonal In.", "Our list of phases has no other structure of this formula, so none was compared."], "values": {"formation_energy_eV_per_atom": -0.377, "energy_above_hull_meV_per_atom": 81, "cohesive_energy_eV_per_atom": 3.4, "band_gap_eV": 0.0, "states_at_fermi_level_per_eV_per_atom": 0.34, "unenhanced_sommerfeld_coefficient_mJ_per_K2_per_mol_of_atoms": 0.79, "density_g_per_cm3": 11.35, "volume_Å3_per_atom": 21.38, "magnetic_order": "none", "formation_energy_with_spin_orbit_eV_per_atom": -0.377, "band_gap_with_spin_orbit_eV": 0.0, "states_at_fermi_level_with_spin_orbit_per_eV_per_atom": 0.34, "dimensions_of_bonding": 3, "is_polar": false, "nearest_neighbours_Å": {"Au–In": 2.73, "Cu–Au": 2.75, "Sr–Au": 3.29}, "neighbours": {"Sr": "6 Au at 3.29 Å and 6 In at 3.73 Å", "Cu": "8 Au at 2.75 Å [cube]", "Au1": "3 Cu at 2.75 Å, 4 In (1 at 2.83 and 3 at 2.95 Å) and 6 Au (3 at 3.04 and 3 at 3.31 Å)", "Au2": "3 In at 2.73 Å, 1 Cu at 2.75 Å, 3 Sr at 3.29 Å and 3 Au at 3.31 Å", "In": "7 Au (3 at 2.73, 1 at 2.83 and 3 at 2.95 Å), 3 Cu at 3.36 Å and 3 Sr at 3.73 Å"}, "lowest_mixture_of_other_formulas": [{"formula": "SrAu5In", "space_group": "I-4m2", "share_of_atoms": 0.438, "formation_energy_eV_per_atom": -0.485, "structure_is_from": "the Materials Project"}, {"formula": "SrAu3In3", "space_group": "Pmmn", "share_of_atoms": 0.438, "formation_energy_eV_per_atom": -0.562, "structure_is_from": "the Materials Project"}, {"formula": "Cu", "share_of_atoms": 0.125}], "energy_above_that_mixture_meV_per_atom": 81}, "structure": {"cell": {"a": 4.575, "c": 28.304}, "sites": [["Sr", "3a", 0, 0, 0], ["Cu", "3b", 0, 0, 0.5], ["Au", "6c", 0, 0, 0.14], ["Au", "6c", 0, 0, 0.4029], ["In", "6c", 0, 0, 0.2401]], "relaxed_in": "r²SCAN", "before_relaxation": {"source": "a calculated one from the Alexandria database", "space_group": "R-3m", "cell": {"a": 4.662, "c": 28.03}, "sites": [["Sr", "3a", 0, 0, 0], ["Cu", "3b", 0, 0, 0.5], ["Au", "6c", 0, 0, 0.138], ["Au", "6c", 0, 0, 0.4014], ["In", "6c", 0, 0, 0.241]]}}, "notes_on_the_results": {"notes": ["No lower state came from starting with parallel spins."]}, "run_times": {"relaxation_and_ground_state": ["The learned potential PET-MAD, first guess at the structure, which DFT may not use (8 atoms): 15 s on 4 vCPUs (AMD EPYC).", "r²SCAN single point, 5 runs (8 atoms): from 6 s (242 k-points, light settings) to 37 s (242 k-points, spin-polarised, light settings) on 4 vCPUs, summing to 72 s.", "r²SCAN relaxation (8 atoms, 256 k-points, 5 steps): 7 s on 16 vCPUs (AMD EPYC).", "r²SCAN single point with band energies (8 atoms, 338 k-points, bands at 154 k-points): 7 s on 16 vCPUs (AMD EPYC).", "r²SCAN single point with density of states (8 atoms, 100 k-points, 800-point k-mesh for the density of states): 20 s on 4 vCPUs (AMD EPYC).", "r²SCAN+SOC single point with density of states (8 atoms, 100 k-points, 800-point k-mesh for the density of states): 17 s on 16 vCPUs (AMD EPYC).", "Together these used 15 vCPU-minutes."]}}